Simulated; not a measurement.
{"formula": "FrHBrCl", "space_group": "Pm", "property": "electric field gradients and quadrupole couplings", "method": {"name": "r²SCAN+rVV10", "program": "dft", "known_error": "In our tests on 74 crystals, 83 quadrupole couplings of various elements lay typically 10% from the measured ones, and within 25% four times in five, though small ones can be far off."}, "notes": ["The gradients are for atoms at rest. Vzz is the tensor's principal value of largest size. A coupling is the size of eQVzz/h, for the isotope's tabulated quadrupole moment Q (Stone, IAEA, INDC(NDS)-0833, 2021).", "We haven't compared a gradient at Fr with measurement, so the known error doesn't cover it.", "Our tests had no ²H.", "The values leave out spin–orbit coupling.", "The remaining notes are on the crystal's structure and ground state.", "Nearly all the compounds of Fr from which the hull is built are copies of like elements' compounds, so a missing competing phase is likelier than usual.", "The gap of a halide in r²SCAN+rVV10 is typically 25 to 35% too narrow, by our tests.", "With spin–orbit coupling a gap in r²SCAN+rVV10 is usually too narrow, so it needn't be nearer the real one than the gap without."], "structure": {"cell": {"a": 5.609, "b": 4.811, "c": 5.618, "beta": 102.45}, "sites": [["Fr", "1a", 0, 0, 0], ["H", "1b", 0.2409, 0.5, 0.6788], ["Br", "1b", 0.4973, 0.5, 0.9606], ["Cl", "1b", 0.0226, 0.5, 0.496]], "relaxed_in": "r²SCAN+rVV10", "starting_structure": "a guess, made by putting other elements into another crystal's structure, with its cell estimated from like compounds, by learned potentials and a fit to DFT's volumes"}, "values": {"sites": {"Fr": {"Vzz_1e21_V_per_m2": 9.14, "asymmetry": 0.37}, "H": {"Vzz_1e21_V_per_m2": 0.91, "asymmetry": 0.01, "isotope": "2H", "quadrupole_coupling_size_MHz": 0.063, "highest_NQR_line_MHz": 0.047}, "Br": {"Vzz_1e21_V_per_m2": 15.6, "asymmetry": 0.06, "isotope": "79Br", "quadrupole_coupling_size_MHz": 117, "highest_NQR_line_MHz": 58.3}, "Cl": {"Vzz_1e21_V_per_m2": 19.3, "asymmetry": 0.06, "Vzz_axis": "towards a neighbouring H", "isotope": "35Cl", "quadrupole_coupling_size_MHz": 38.1, "highest_NQR_line_MHz": 19.1}}}, "ground_state": {"method": "r²SCAN+rVV10", "program": "dft", "energy_above_hull_meV_per_atom": 28, "magnetic_order": "none"}, "notes_on_the_results": {"notes": ["By Löwdin's projections, Cl's p orbital along the axis of Vzz holds 1.53 electrons, and the two across it 1.97 each on average. These counts move charge from anions to cations, so they compare only between sites with like neighbours, and to about 0.03 electron. In our tests such counts followed large changes of a gradient, but not always those of about 10%."]}, "run_times": {"this_property": ["r²SCAN+rVV10 single point with electric field gradients (4 atoms, 280 k-points): 38 s on 4 vCPUs (Intel Xeon).", "r²SCAN+rVV10 single point (4 atoms, 280 k-points): 35 s on 4 vCPUs (Intel Xeon).", "Together these used 4.9 vCPU-minutes."]}}